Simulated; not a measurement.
{"formula": "Yb5Co4Si14", "space_group": "P2_1/c", "property": "a calculation that gave no result", "of": {"calculation": "a calculation of field gradients", "settings": {"element": "Co", "spin_orbit": false}}, "method": {"name": "a calculation of field gradients, for the crystal as relaxed in r²SCAN", "program": "dft"}, "notes": ["The remaining notes are on the crystal's structure and ground state.", "r²SCAN binds trivalent Yb too weakly, by about 0.6 eV for each Yb atom beyond its usual error, and divalent YbCl₂ by 0.4, in our tests against measurement. It also puts Yb's filled 4f levels too high, which narrows the gap of a compound of divalent Yb or closes it. r²SCAN puts the magnetic metals Cr, Fe and Co too low in energy beside many of their compounds, so one that has been made can seem unstable, most of all where that element is among its competing phases."], "caution": "The crystal's structure or ground state is in some doubt; see the notes after the results.", "structure": {"cell": {"a": 12.44, "b": 7.766, "c": 7.667, "beta": 98.47}, "sites": [["Yb", "2a", 0, 0, 0], ["Yb", "4e", 0.3612, 0.2455, 0.3427], ["Yb", "4e", 0.3617, 0.7489, 0.3374], ["Co", "4e", 0.0004, 0.6252, 0.872], ["Co", "4e", 0.2477, 1, 0.0589], ["Si", "4e", 0.0001, 0.1659, 0.3356], ["Si", "4e", 0.1734, 0.2279, 0.5499], ["Si", "4e", 0.174, 0.5074, 0.8149], ["Si", "4e", 0.1737, 0.7276, 0.0349], ["Si", "4e", 0.1741, 0.0073, 0.7685], ["Si", "4e", 0.4495, 0.4993, 0.1168], ["Si", "4e", 0.4363, 0.5005, 0.6065]], "relaxed_in": "r²SCAN", "starting_structure": "a measured one from the Crystallography Open Database"}, "ground_state": {"method": "r²SCAN", "program": "dft", "energy_above_hull_meV_per_atom": 29, "magnetic_order": "ferrimagnetic", "kind_of_order_is_decided_in_this_method": false}, "notes_on_the_results": {"notes": ["It was stopped before it finished.", "The remaining notes are on the crystal's structure and ground state.", "The magnetic order is undecided, since the lowest states are too close to rank with confidence. DFT often gives a metal weak moments that the real one lacks, so this one's may not be real."]}, "run_times": {"this_calculation": ["r²SCAN single point with electric field gradients, with its SCF unconverged, 2 runs (92 atoms, 84 k-points, spin-polarised): 55 to 95 min each on 32 vCPUs (AMD EPYC).", "r²SCAN single point with electric field gradients, with its SCF unconverged (92 atoms, 50 k-points, spin-polarised): 2.3 h on 16 vCPUs (Intel Xeon).", "r²SCAN single point with electric field gradients, out of memory (92 atoms, 84 k-points, spin-polarised): 5 s on 32 vCPUs (Intel Xeon).", "Together these used 117 vCPU-hours."]}}